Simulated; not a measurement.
{"step": "Si–H + HCl → Si–Cl + H₂", "site": "a dangling bond on Si, backed by three O", "place": "4.6 Å into the amorphous SiO₂ from interface 1, the Si face, (0001), of 4H-SiC under SiO₂", "stack": "SiO₂ on the polar faces of 4H-SiC", "series": ["a molecule that takes the H off one passivated site (at H189, a dangling bond on Si, backed by three O) in a stack of SiO₂ on the polar faces of 4H-SiC, by the molecule", "the step X–H + HCl → X–Cl + H₂ (X is the site's own atom), at the dangling bonds in a stack of SiO₂ on the polar faces of 4H-SiC"], "model": "The clean cell has 282 atoms and is 11.1 × 11.1 Å in the plane. It repeats 15 Å of 4H-SiC and 11 Å of amorphous SiO₂, with no vacuum. In the plane the 4H-SiC has r²SCAN's lattice constant (a = 3.078 Å). The film is one small, fully bonded network of about 2.2 g/cm³, which stands in for the glass. Interface 1 has 11 Si–O bonds to the film, with one C adatom on three Si. Interface 2 has eight C–Si and three C–O bonds to the film. The cell is one of 48 networks that were annealed by switching bonds under a model of springs, with eight H atoms on chosen sorts of site. The learned potential PET-MAD relaxed the lowest, and r²SCAN chose among eight for a low energy, a clean gap, a small field in the channel and a usual density. The cell was aged until 47 anneals and pushes with PET-MAD proposed nothing that r²SCAN put 0.01 eV lower. r²SCAN then relaxed its atoms and its period. A real interface has many local structures, and this is only one.", "method": "Plane-wave PAW DFT in our DFT code, with waves that fade out about a cutoff of 510 eV and end at 561, the one k-point (¼, ¼, ¼) and 0.01 eV of Gaussian smearing. A model of springs sketched routes for this step, with its possible partners and the sides from which they meet. A learned potential followed those, and proposed 2 routes. The meta-GGA r²SCAN took a single point at each one's top, and relaxed the ends of each, with all atoms free in a fixed lattice. It ran a climbing-image nudged elastic band of five inner images on 1 of them. The screened hybrid HSE06 then relaxed that route's ends and band again. The values in the double range-separated hybrid HISS are single points on HSE06's structures. The values in r²SCAN+rVV10 and the GGA RPBE are single points on r²SCAN's structures. The periodic images of each stage's fitted dipole are removed by this study's own model of layered dielectrics. Every functional's start, top and end were solved with a search for lower electronic states. This is one step at one site of one model, and another mechanism can be lower. The energies have no vibrations, tunnelling or temperature.", "known_errors": "Against 10 measured activation energies of H₂'s reaction with dangling bonds and of the H's loss, with zero-point terms, HSE06 was 0.35 eV off on average (16% of their size). That missed our marks, but beat predicting no change between like cases. The others' mean misses were: HISS 0.36 eV (17%), r²SCAN 0.39 eV (18%). At the Si and Ge of a channel, its barriers counted from H₂ in the gas were on average 0.33 eV too low (21%), and its energies to free an H atom 0.48 eV too high (18%). Some of the measured barriers count from H₂ dissolved in the oxide, which could move that first error by 0.1 eV (6%) either way. Those are all in Si, SiGe, SiC or SiO₂, and no other material's, passivant's or step's energy was checked. In 162 cases drawn at random, a wider search from another seed found a top over 0.1 eV lower in r²SCAN for 11, by up to 1.05 eV (65% of its barrier). In 124 cases, VASP's r²SCAN barrier on the same structures differed by 0.01 eV on average (0.9%). A site alone was relaxed once from the clean stack's structure, with no search for lower forms. ", "notes": ["In HSE06 the program warned that an end may lie above its minimum, which would make the barrier from it too low.", "In r²SCAN another route's end, with the products placed otherwise, lies 0.08 eV under this one's, so the barrier from there is that much higher."], "conventions": "The reaction energy is the end's less the start's. Each is this route's own local minimum, with the reactants or the products side by side, and their lowest form can lie well under it. Atoms keep their numbers in the clean stack, but for added ones and the site's own H, which follow those, and z runs across the layers. Each near atom is given in one periodic image, so a bond may cross the cell's edge. An IAO charge is an atom's charge in our DFT code's intrinsic atomic orbitals.", "bonds_in_HSE06": {"broken": ["Si188–H283", "Cl284–H285"], "formed": ["Si188–Cl284", "H283–H285"]}, "barrier_eV": {"HSE06": 1.62, "HISS": 1.82, "r²SCAN": 1.53, "r²SCAN+rVV10": 1.53, "RPBE": 1.35}, "reverse_barrier_eV": {"HSE06": 2.28, "HISS": 2.45, "r²SCAN": 2.29, "r²SCAN+rVV10": 2.3, "RPBE": 2.12}, "reaction_energy_eV": {"HSE06": -0.66, "HISS": -0.63, "r²SCAN": -0.76, "r²SCAN+rVV10": -0.77, "RPBE": -0.77}, "eV over the neutral passivated site alone and HCl in the gas": {"start": {"HSE06": 0.42, "HISS": 0.31, "r²SCAN": 0.23, "r²SCAN+rVV10": -0.05, "RPBE": 0.96}, "top": {"HSE06": 2.05, "HISS": 2.13, "r²SCAN": 1.76, "r²SCAN+rVV10": 1.48, "RPBE": 2.31}, "end": {"HSE06": -0.24, "HISS": -0.31, "r²SCAN": -0.53, "r²SCAN+rVV10": -0.82, "RPBE": 0.19}}, "eV over the neutral passivated site alone and H₂ in the gas": {"start": {"HSE06": 0.8, "HISS": 0.74, "r²SCAN": 0.83, "r²SCAN+rVV10": 0.74, "RPBE": 1.11}, "top": {"HSE06": 2.42, "HISS": 2.56, "r²SCAN": 2.36, "r²SCAN+rVV10": 2.27, "RPBE": 2.46}, "end": {"HSE06": 0.14, "HISS": 0.11, "r²SCAN": 0.07, "r²SCAN+rVV10": -0.04, "RPBE": 0.34}}, "reaction_energy_between_the_separated_parts_eV": {"HSE06": -0.38, "HISS": -0.42, "r²SCAN": -0.6, "r²SCAN+rVV10": -0.79, "RPBE": -0.15}, "agreement_of_the_functionals": {"spread_of_the_barrier": "0.47 eV, or 29% of HSE06's barrier", "all_give_the_reaction_energy_one_sign": true}, "paths": {"HSE06": {"distance_along_it_angstrom": [0.0, 1.54, 2.75, 5.01, 8.61, 10.12, 11.79], "uncorrected_energy_eV": [0.0, 0.12, 0.03, 1.62, -0.39, -0.51, -0.66], "lengths_angstrom": {"Si188–H283": [1.45, 1.46, 1.45, 1.65, 3.84, 4.91, 5.91], "Si188–Cl284": [3.52, 3.7, 3.39, 2.46, 2.01, 2.01, 2.01], "H283–H285": [2.42, 1.44, 2.37, 0.91, 0.74, 0.74, 0.74], "Cl284–H285": [1.28, 1.28, 1.28, 1.64, 3.0, 3.19, 4.18]}}, "r²SCAN": {"distance_along_it_angstrom": [0.0, 1.69, 3.64, 5.67, 7.86, 9.09, 11.14], "uncorrected_energy_eV": [0.0, 0.04, 1.53, 0.17, -0.52, -0.58, -0.76], "lengths_angstrom": {"Si188–H283": [1.45, 1.46, 1.66, 2.91, 4.02, 4.91, 5.94], "Si188–Cl284": [3.54, 3.84, 2.48, 2.04, 2.01, 2.02, 2.02], "H283–H285": [2.38, 1.42, 0.91, 0.73, 0.74, 0.74, 0.74], "Cl284–H285": [1.29, 1.29, 1.65, 2.51, 3.05, 2.91, 4.19]}}}, "hydrogen's_vibrations_in_r²SCAN": {"moving_atoms_with_all_others_held": ["H283", "H285"], "harmonic_modes_per_cm": {"start": [356, 411, 813, 917, 2373, 2801], "top": ["565i", 448, 926, 1117, 1550, 2423], "end": [231, 274, 318, 345, 374, 4441]}, "zero_point_energy_to_add_eV": {"barrier": {"H": -0.075, "D": -0.053}, "reverse_barrier": {"H": 0.03, "D": 0.021}, "reaction_energy": {"H": -0.105, "D": -0.074}}}, "rates": {"about": "Estimates as (kT/h) exp(−barrier/kT), with any zero-point term above, and with no entropy or tunnelling. They are for atoms that already lie as at that end, so the supply of a reactant isn't in them. A barrier under 0.15 eV has none, nor has a path with no top between its ends, or an end that is held or that lies over a dip. The isotope ratio is from the harmonic partition functions of the modes above. An error of 0.1 eV is a factor of 18 at 125 °C, and of 6 at 400 °C.", "forward at 125 °C": {"log10_per_second": {"HSE06": -6.6, "HISS": -9.2, "r²SCAN": -5.5, "r²SCAN+rVV10": -5.5, "RPBE": -3.2}, "spread_in_decades": 6.0, "rate_over_that_with_D_for_every_moving_H": 2.4}, "forward at 400 °C": {"log10_per_second": {"HSE06": 1.6, "HISS": 0.1, "r²SCAN": 2.3, "r²SCAN+rVV10": 2.3, "RPBE": 3.6}, "spread_in_decades": 3.5, "rate_over_that_with_D_for_every_moving_H": 1.9}, "reverse at 125 °C": {"log10_per_second": {"HSE06": -16.3, "HISS": -18.5, "r²SCAN": -16.4, "r²SCAN+rVV10": -16.6, "RPBE": -14.3}, "spread_in_decades": 4.2, "rate_over_that_with_D_for_every_moving_H": 1.7}, "reverse at 400 °C": {"log10_per_second": {"HSE06": -4.1, "HISS": -5.4, "r²SCAN": -4.2, "r²SCAN+rVV10": -4.3, "RPBE": -2.9}, "spread_in_decades": 2.5, "rate_over_that_with_D_for_every_moving_H": 1.8}}, "electrons_in_HSE06": {"gap of 4H-SiC, eV": 3.13, "start": {"iao_charges": {"H283": -0.15, "Cl284": -0.2, "H285": 0.23, "Si188": 1.54}}, "top": {"iao_charges": {"H283": -0.07, "Cl284": -0.4, "H285": 0.18, "Si188": 1.66}, "localised orbitals over the valence edge of 4H-SiC": [{"eV": -1.5, "spin": "both", "filling": 1.0, "largest_shares": {"Cl284": 0.61}}, {"eV": -1.35, "spin": "both", "filling": 1.0, "largest_shares": {"Cl284": 0.23, "H283": 0.07, "H285": 0.05}}]}, "end": {"iao_charges": {"H283": 0.0, "Cl284": -0.27, "H285": 0.0, "Si188": 1.66}, "localised orbitals over the valence edge of 4H-SiC": [{"eV": -2.07, "spin": "both", "filling": 1.0, "largest_shares": {"Cl284": 0.32, "O259": 0.05}}]}}, "ends_in_HSE06": {"start": [{"atom": "H283", "bonds_angstrom": {"Si188": 1.45}}, {"atom": "Cl284", "bonds_angstrom": {"H285": 1.283}}, {"atom": "H285", "bonds_angstrom": {"Cl284": 1.283}}, {"atom": "Si188", "bonds_angstrom": {"H283": 1.45, "O274": 1.606, "O276": 1.622, "O224": 1.657}, "bond_angles_degrees": [105.1, 107.6, 108.1, 111.4, 111.6, 112.6]}], "end": [{"atom": "H283", "bonds_angstrom": {"H285": 0.741}}, {"atom": "Cl284", "bonds_angstrom": {"Si188": 2.014}}, {"atom": "H285", "bonds_angstrom": {"H283": 0.741}}, {"atom": "Si188", "bonds_angstrom": {"O274": 1.596, "O276": 1.606, "O224": 1.646, "Cl284": 2.014}, "bond_angles_degrees": [105.8, 106.8, 107.9, 109.3, 111.5, 115.1]}]}, "near_atoms_in_HSE06_angstrom": {"start": {"H285": [1.41, 1.28, 1.06], "H283": [0.21, -0.34, -0.27], "Cl284": [0.48, 1.05, 1.9], "Si188": [1.31, -1.21, -0.66], "O274": [0.96, -2.77, -0.5], "O235": [-0.02, 2.01, -2.04], "O224": [1.74, -0.96, -2.25], "O259": [-2.13, -1.55, 1.05], "O276": [2.62, -0.96, 0.26], "O245": [2.21, 1.89, -0.75], "O248": [-0.68, -1.64, -2.45], "Si218": [1.04, 2.91, -1.23], "O254": [0.34, 3.5, 0.07], "O264": [-2.1, 0.55, -2.75], "Si205": [0.62, -1.31, -3.35], "O281": [-3.05, -1.58, -1.5], "Si199": [-0.03, -4.0, -0.69], "O231": [-3.51, 0.48, 1.95], "O236": [-2.48, 2.89, -1.76], "Si207": [3.83, 1.78, -0.89], "Si203": [4.11, -1.13, -0.34], "O247": [4.38, 0.27, -1.11], "O249": [0.5, -0.24, 4.58], "O228": [-0.65, 1.96, 4.51], "O268": [4.48, 2.38, 0.44], "O244": [4.15, -2.43, -1.31], "Si196": [0.74, 1.29, 5.04], "O262": [2.11, 2.03, 4.53], "O270": [5.18, -1.35, 0.84], "O221": [-4.5, 3.8, -0.16]}, "top, those over 0.1 Å from the start": {"H285": [0.0, 0.0, 0.0], "H283": [-0.01, -0.19, -0.89], "Cl284": [0.5, -0.03, 1.57], "Si188": [1.28, -1.14, -0.49], "O274": [0.69, -2.6, -0.26], "O224": [1.65, -1.0, -2.12], "O276": [2.7, -1.02, 0.22], "O254": [0.32, 3.4, 0.17], "Si203": [4.18, -1.13, -0.42], "O244": [4.23, -2.43, -1.39]}, "end, those over 0.1 Å from the start": {"H285": [-4.05, 0.8, -0.3], "H283": [-4.13, 1.03, -1.0], "Cl284": [0.01, 0.06, 0.33], "Si188": [1.32, -1.2, -0.53], "O274": [0.85, -2.72, -0.38], "O224": [1.64, -0.92, -2.12], "O259": [-2.22, -1.65, 1.1], "O276": [2.68, -1.06, 0.32], "O254": [0.3, 3.37, 0.14]}}, "run_times": ["r²SCAN relaxation in our DFT code (282 atoms): 48 s on 16 vCPUs (AMD EPYC).", "r²SCAN single point with a search for lower states in our DFT code, 5 runs (282 to 284 atoms): 100 to 396 s each on 16 vCPUs (AMD EPYC, Intel Xeon).", "sketches of the reaction's routes from a model of springs, 2 runs: 5 s each on 2 vCPUs (AMD EPYC).", "searches for saddles and their ends with a learned potential, and not DFT, 2 runs (284 atoms): 159 to 173 s each on one shared H100.", "r²SCAN single point in our DFT code, 7 runs (284 atoms): 47 to 87 s each on 16 vCPUs (Intel Xeon).", "r²SCAN relaxation of a reaction's end in our DFT code, 15 runs (282 to 284 atoms): 65 to 298 s each on 16 vCPUs (AMD EPYC, Intel Xeon).", "r²SCAN elastic band in our DFT code, 3 runs (284 atoms): 1,413 to 2,377 s each on 16 vCPUs (Intel Xeon).", "HSE06 relaxation in our DFT code (282 atoms): 221 s on 16 vCPUs (AMD EPYC).", "HSE06 single point with a search for lower states in our DFT code (282 atoms): 29 s on one H200.", "HSE06 relaxation of a reaction's end in our DFT code, 3 runs (282 to 284 atoms): 256 to 607 s each on 16 vCPUs (AMD EPYC 9755, Intel Xeon, Intel Xeon 6975P-C).", "HSE06 elastic band in our DFT code (284 atoms): 4,048 s on 32 vCPUs (AMD EPYC).", "HSE06 single point with a search for lower states in our DFT code, 4 runs (282 to 284 atoms): 676 to 972 s each on 32 vCPUs (AMD EPYC, Intel Xeon).", "HISS single point with a search for lower states in our DFT code, 4 runs (282 to 284 atoms): 790 to 2,292 s each on 32 vCPUs (AMD EPYC, Intel Xeon).", "HISS single point with a search for lower states in our DFT code (282 atoms): 53 s on one H200.", "RPBE single point with a search for lower states in our DFT code, 5 runs (282 to 284 atoms): 81 to 145 s each on 16 vCPUs (AMD EPYC, Intel Xeon).", "r²SCAN+rVV10 single point with a search for lower states in our DFT code, 5 runs (282 to 284 atoms): 80 to 211 s each on 16 vCPUs (AMD EPYC, AMD EPYC 9755, Intel Xeon).", "r²SCAN displacements of hydrogen in our DFT code, 3 runs (284 atoms): 217 to 888 s each on 16 vCPUs (AMD EPYC, Intel Xeon).", "search of the reaction's routes with the learned potential PET-MAD (284 atoms): 1,468 s on 16 vCPUs (AMD EPYC)."]}